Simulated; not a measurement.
{"formula": "Zr4Co3Ir", "space_group": "Pmmm", "property": "magnetic moments under pressure", "method": {"name": "r²SCAN, from cells of slightly less and more volume with the shape and atoms relaxed, at 0 K", "program": "dft", "known_error": "In our tests of r²SCAN on three strongly magnetic metals, the net moment's fall with pressure was within 12% of the measured one in two of them, but three times too small in YFe₂, and in 29 crystals whose d ln m/d ln V was 1 or more, another meta-GGA found no magnetic order in half, and typically differed by a factor of two in the rest."}, "notes": ["The values leave out spin–orbit coupling.", "The remaining notes are on the crystal's structure and ground state.", "r²SCAN can give a metal moments that are too large, or that the real one lacks, and can choose the wrong order."], "values": {"log_moment_slope_with_log_volume": 1.42, "hydrostatic_bulk_modulus_GPa": 151}, "structure": {"cell": {"a": 3.244, "b": 4.567, "c": 9.14}, "sites": [["Zr", "1a", 0, 0, 0], ["Zr", "1c", 0, 0, 0.5], ["Zr", "2r", 0, 0.5, 0.2443], ["Co", "1f", 0.5, 0.5, 0], ["Co", "2s", 0.5, 0, 0.2491], ["Ir", "1h", 0.5, 0.5, 0.5]], "relaxed_in": "r²SCAN", "starting_structure": "a calculated one from the Alexandria database"}, "ground_state": {"method": "r²SCAN", "program": "dft", "energy_above_hull_meV_per_atom": 0, "magnetic_order": "ferromagnetic"}, "notes_on_the_results": {"notes": ["With 2% less and more volume (steps of 0.02 in ln V), and the shape and atoms relaxed, in the same magnetic order, the pressure changes by +3.14 and −2.89 GPa, which is a bulk modulus of 151 GPa. Each 1% of volume changes a by 0.33%, b by 0.32% and c by 0.35%.", "The integral of the spin density's size, which is 0.78 μB per atom, changes by −2.83% when squeezed and by +2.87% when stretched, so d ln m/d ln V is 1.42. The net moment changes by −0.016 and +0.011 μB per formula unit."]}, "run_times": {"this_property": ["r²SCAN relaxation in a fixed cell, 6 runs (8 atoms, 640 k-points, spin-polarised): from 12 s (1 step) to 53 s (3 steps) on 16 vCPUs, summing to 3.6 min."]}}